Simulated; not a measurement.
{"material": "amorphous La₀.₉Nb₀.₁O₁.₆ on GaN", "family": "amorphous insulators on GaN and silicon carbide", "design": {"channel": "GaN", "host": "La", "guest": "Nb", "share": 0.1, "nitrogen": 0}, "what": "one cell of amorphous La₀.₉Nb₀.₁O₁.₆", "formula": "La32Nb4O58", "method": "Quenched from the melt with the learned potential PET-MAD, which also gave the vibrations, and relaxed with its cell in r²SCAN (our DFT code). The gap with vibrations is from one snapshot, so its difference from the gap at rest is noisy. A gap is at Γ. It passes over one filled level for every 20 anions, and up to as many empty ones that are spread over fewer than ten atoms. The optical permittivity is from r²SCAN in VASP.", "check_against_measurements": {"summary": "Barriers for holes were compared with 18 photoemission values from three groups, mostly of simple oxides on GaN. A change of insulator within one group's values was 0.63 eV off, against 1.03 eV for predicting no change, but among the metal oxides alone it was hardly better than predicting no change. Barriers for electrons failed the same check (1.6 eV off, no better than no change), and oxynitrides, the interface's own dipole and the other properties are unchecked.", "properties": {"barrier for holes": {"bar": "missed, with an error in a change of 0.63 eV, where 0.5 was allowed and predicting no change gives 1.03", "least_change_taken_as_resolved": "0.65 eV"}}, "failed": {"barrier for electrons": "an error in a change of 1.63 eV, against a bar of 0.50 and 1.60 for predicting no change"}}, "known_limit": "Against 12 measured cases on GaN and SiC, ten of this method's conduction edges were within about 0.8 eV, as often high as low. MgO's was about 3 eV too low, and that of an oxide of Al and Ti 1.5 eV too high. So a change in the barrier for electrons between insulators was no better than predicting none.", "caveats": ["By our own rule, a cell is partly crystallised if its cations' strongest Bragg peak is over half a perfect crystal's. Glassy ones have 0.15 to 0.4 of it, and some lie between.", "The hybrid's gaps of these glasses can miss those of real films by about 2 eV either way. Silica's is 9.9 eV against a measured 8.9 (Afanas'ev and Stesmans, 2000), and MgO's barriers on GaN are 2.3 eV for holes and 0.1 for electrons, against a measured 1.2 and 2.8 (Supardan and colleagues, 2019)."], "quench_ps": 15.0, "partly_crystallised": true, "density_g_cm3": 6.224, "optical_permittivity_zz": 4.286, "gap_ev": {"r2scan": 3.801, "hse06": 4.923, "dielectric_dependent_pbe0": 5.528, "dielectric_dependent_pbe0_with_vibrations": 5.073}, "cations": {"La": {"anions_around": 6.75, "median_bond_angstrom": 2.491}, "Nb": {"anions_around": 5.25, "median_bond_angstrom": 1.932}}, "largest_force_left_ev_angstrom": 0.024, "structure_from_learned_potential": {"lattice_angstrom": [[11.515, 0.0, 0.0], [0.0, 11.515, 0.0], [0.0, 0.0, 11.515]], "sites_fractional": [["La", 0.7335, 0.3178, 0.2747], ["O", 0.5253, 0.7345, 0.9613], ["La", 0.5213, 0.6114, 0.1753], ["La", 0.9313, 0.5188, 0.0157], ["O", 0.8011, 0.9572, 0.1686], ["La", 0.1464, 0.6399, 0.2187], ["La", 0.2666, 0.5463, 0.5746], ["O", 0.3238, 0.614, 0.1069], ["O", 0.6588, 0.6649, 0.614], ["Nb", 0.8567, 0.2836, 0.8194], ["O", 0.8035, 0.9346, 0.9208], ["O", 0.2161, 0.2753, 0.9784], ["O", 0.5645, 0.9985, 0.0338], ["La", 0.7618, 0.1114, 0.0439], ["O", 0.3075, 0.0493, 0.5009], ["La", 0.9215, 0.9705, 0.7607], ["O", 0.0697, 0.9115, 0.9021], ["La", 0.4386, 0.1635, 0.0832], ["O", 0.6744, 0.7452, 0.1781], ["O", 0.5333, 0.4744, 0.0194], ["O", 0.457, 0.6149, 0.3824], ["Nb", 0.4006, 0.7665, 0.4019], ["O", 0.0205, 0.6401, 0.3835], ["La", 0.0589, 0.2479, 0.1325], ["La", 0.6971, 0.8619, 0.5502], ["Nb", 0.6319, 0.4176, 0.9011], ["O", 0.3781, 0.0214, 0.8347], ["La", 0.359, 0.835, 0.0162], ["O", 0.8891, 0.7997, 0.6562], ["O", 0.1698, 0.8205, 0.1374], ["O", 0.6249, 0.3024, 0.4476], ["La", 0.7197, 0.7659, 0.9796], ["O", 0.7533, 0.0139, 0.6586], ["O", 0.3073, 0.7666, 0.8257], ["La", 0.1971, 0.0823, 0.8904], ["O", 0.8844, 0.2426, 0.4287], ["O", 0.5375, 0.1459, 0.6425], ["O", 0.1294, 0.382, 0.5753], ["O", 0.6757, 0.515, 0.2831], ["La", 0.8282, 0.665, 0.307], ["O", 0.1658, 0.236, 0.3291], ["O", 0.6209, 0.1961, 0.1684], ["La", 0.1208, 0.3692, 0.7833], ["O", 0.5141, 0.3009, 0.874], ["O", 0.2388, 0.7853, 0.3788], ["La", 0.3162, 0.4559, 0.989], ["O", 0.0667, 0.9902, 0.4193], ["O", 0.1196, 0.5348, 0.9576], ["La", 0.4963, 0.6736, 0.7534], ["O", 0.0519, 0.0457, 0.1746], ["O", 0.2904, 0.4686, 0.7794], ["O", 0.4186, 0.0707, 0.2597], ["La", 0.039, 0.8028, 0.5075], ["O", 0.2879, 0.0282, 0.065], ["O", 0.75, 0.1611, 0.8425], ["O", 0.0025, 0.4356, 0.2056], ["O", 0.852, 0.837, 0.4084], ["La", 0.6023, 0.937, 0.2342], ["O", 0.6889, 0.0483, 0.4093], ["La", 0.1363, 0.1398, 0.548], ["O", 0.9441, 0.6845, 0.1417], ["O", 0.3713, 0.3093, 0.4671], ["O", 0.1035, 0.6434, 0.6505], ["O", 0.4652, 0.4907, 0.6304], ["La", 0.6115, 0.5045, 0.4905], ["La", 0.7436, 0.1988, 0.574], ["O", 0.7616, 0.3644, 0.9812], ["La", 0.4901, 0.123, 0.4387], ["Nb", 0.2855, 0.3446, 0.3364], ["O", 0.2204, 0.4885, 0.3648], ["La", 0.4156, 0.2991, 0.6937], ["O", 0.6685, 0.5702, 0.8474], ["La", 0.9825, 0.88, 0.0763], ["La", 0.5852, 0.029, 0.8093], ["O", 0.4322, 0.8046, 0.235], ["O", 0.3604, 0.3468, 0.1941], ["La", 0.9958, 0.4276, 0.4284], ["O", 0.9637, 0.237, 0.9395], ["O", 0.2305, 0.2062, 0.7238], ["O", 0.8282, 0.5148, 0.5008], ["O", 0.9274, 0.4413, 0.8119], ["O", 0.508, 0.8848, 0.44], ["La", 0.2236, 0.9814, 0.267], ["O", 0.901, 0.6799, 0.8946], ["O", 0.5428, 0.8649, 0.7095], ["O", 0.3679, 0.7338, 0.5701], ["La", 0.892, 0.0456, 0.3314], ["La", 0.8349, 0.5999, 0.6987], ["La", 0.1137, 0.7104, 0.835], ["O", 0.1238, 0.9672, 0.6684], ["O", 0.8709, 0.2034, 0.1828], ["O", 0.9392, 0.2133, 0.6978], ["O", 0.7184, 0.3644, 0.7433], ["La", 0.3327, 0.9211, 0.6626]]}, "structure_after_r2scan": {"lattice_angstrom": [[11.469, -0.268, 0.251], [-0.268, 11.229, 0.037], [0.251, 0.037, 11.914]], "sites_fractional": [["La", 0.7358, 0.3299, 0.2478], ["O", 0.5545, 0.807, 0.8862], ["La", 0.5049, 0.5871, 0.1947], ["La", 0.9283, 0.5207, 0.0225], ["O", 0.8252, 0.9263, 0.1725], ["La", 0.1526, 0.636, 0.2157], ["La", 0.2723, 0.524, 0.5421], ["O", 0.3253, 0.6284, 0.0995], ["O", 0.6543, 0.6504, 0.5935], ["Nb", 0.8193, 0.2934, 0.853], ["O", 0.824, 0.9368, 0.9184], ["O", 0.1869, 0.2785, 0.958], ["O", 0.587, 0.9698, 0.0521], ["La", 0.7901, 0.0882, 0.0578], ["O", 0.3387, 0.1002, 0.5469], ["La", 0.9395, 0.9647, 0.7504], ["O", 0.0885, 0.9166, 0.8764], ["La", 0.4823, 0.1666, 0.0822], ["O", 0.6699, 0.7158, 0.1555], ["O", 0.5118, 0.5612, 0.9823], ["O", 0.4383, 0.6107, 0.397], ["Nb", 0.3922, 0.7714, 0.4039], ["O", 0.013, 0.6217, 0.3798], ["La", 0.055, 0.2725, 0.1355], ["La", 0.7036, 0.8648, 0.5519], ["Nb", 0.6072, 0.4529, 0.9059], ["O", 0.4035, 0.0715, 0.8152], ["La", 0.3792, 0.8192, 0.0174], ["O", 0.8849, 0.792, 0.6527], ["O", 0.1807, 0.8273, 0.1232], ["O", 0.6589, 0.2928, 0.425], ["La", 0.7168, 0.7591, 0.9672], ["O", 0.7571, 0.0161, 0.6778], ["O", 0.3131, 0.7798, 0.8291], ["La", 0.2111, 0.0803, 0.9203], ["O", 0.945, 0.1988, 0.475], ["O", 0.5612, 0.1874, 0.6266], ["O", 0.1462, 0.3549, 0.574], ["O", 0.6585, 0.5167, 0.3076], ["La", 0.8307, 0.6544, 0.2952], ["O", 0.1669, 0.2289, 0.3059], ["O", 0.6293, 0.1476, 0.1999], ["La", 0.0987, 0.346, 0.7731], ["O", 0.4762, 0.3418, 0.8955], ["O", 0.2388, 0.7934, 0.364], ["La", 0.302, 0.4622, 0.9824], ["O", 0.081, 0.9848, 0.3922], ["O", 0.1112, 0.4824, 0.0749], ["La", 0.4926, 0.6845, 0.7353], ["O", 0.0823, 0.063, 0.1058], ["O", 0.2144, 0.5136, 0.8153], ["O", 0.3821, 0.1545, 0.272], ["La", 0.0429, 0.7905, 0.496], ["O", 0.3404, 0.0244, 0.0649], ["O", 0.6948, 0.1839, 0.9099], ["O", 0.9142, 0.4353, 0.2425], ["O", 0.8497, 0.8221, 0.4076], ["La", 0.6203, 0.9097, 0.2323], ["O", 0.7117, 0.0431, 0.4355], ["La", 0.1386, 0.1354, 0.5315], ["O", 0.9604, 0.6796, 0.1458], ["O", 0.4033, 0.3376, 0.4317], ["O", 0.0895, 0.621, 0.6207], ["O", 0.4336, 0.4767, 0.643], ["La", 0.5911, 0.4763, 0.4946], ["La", 0.7661, 0.2114, 0.5764], ["O", 0.7096, 0.4185, 0.0176], ["La", 0.5134, 0.132, 0.4317], ["Nb", 0.3139, 0.3201, 0.3052], ["O", 0.2245, 0.4614, 0.3389], ["La", 0.4039, 0.2557, 0.7049], ["O", 0.674, 0.5983, 0.8296], ["La", 0.9969, 0.8617, 0.0498], ["La", 0.5983, 0.0082, 0.8133], ["O", 0.4463, 0.7872, 0.2371], ["O", 0.3918, 0.3724, 0.1675], ["La", 0.0001, 0.4151, 0.4327], ["O", 0.9087, 0.2742, 0.9847], ["O", 0.1854, 0.1667, 0.7356], ["O", 0.8298, 0.4447, 0.5414], ["O", 0.9186, 0.4448, 0.8268], ["O", 0.5003, 0.9013, 0.4234], ["La", 0.2194, 0.9983, 0.2385], ["O", 0.9404, 0.6905, 0.9099], ["O", 0.5281, 0.8798, 0.6711], ["O", 0.3454, 0.7412, 0.5634], ["La", 0.8961, 0.0343, 0.3406], ["La", 0.8297, 0.5833, 0.6869], ["La", 0.1234, 0.7003, 0.7937], ["O", 0.1198, 0.931, 0.6279], ["O", 0.8801, 0.1873, 0.2095], ["O", 0.9053, 0.2084, 0.7489], ["O", 0.7011, 0.3775, 0.7735], ["La", 0.3254, 0.9349, 0.6689]]}, "run_times": ["r²SCAN and HSE06 on the channel's crystal in our DFT code (4 atoms): 11 s on 16 vCPUs (Intel Xeon).", "melt, quench and vibrations of the glass with PET-MAD, 6 runs (94 atoms): 1,575 to 2,378 s each on 4 vCPUs (AMD EPYC).", "r²SCAN relaxation of the glass in our DFT code, 6 runs (94 atoms): 323 to 930 s each on 16 vCPUs (Intel Xeon).", "levels of the glass in our DFT code, once with HSE06 and twice with dielectric-dependent PBE0, 6 runs (94 atoms): 277 to 584 s each on 16 vCPUs (AMD EPYC, Intel Xeon).", "melt and quench of the insulator on the channel with PET-MAD, 10 runs (276 atoms): 1,076 to 1,831 s each on 16 vCPUs (AMD EPYC).", "r²SCAN relaxation of the stack in our DFT code, 10 runs (366 atoms): 473 to 1,380 s each on 16 vCPUs (AMD EPYC, Intel Xeon)."]}